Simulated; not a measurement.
{"formula": "Zr13Ru2", "space_group": "P-1", "property": "Mössbauer parameters", "of": {"nucleus": "99Ru"}, "method": {"name": "r²SCAN", "program": "dft", "known_error": "In our tests its isomer shifts missed 11 measured ones by 0.06 mm/s on average, of a range of 1.9."}, "notes": ["The parameters are for atoms at rest. Velocities are for the γ ray of 89.4 keV. The coupling is eQVzz, for the excited level's tabulated quadrupole moment Q of +231 mb (Stone, IAEA, INDC(NDS)-0833, 2021).", "The isomer shift is against Ru metal, from the density at the nucleus by a straight line that is fitted to the measured shifts of 11 sites. Four of those are complex ions, which we calculated in salts of our own choice. We haven't compared this nucleus's calculated couplings with measured ones."], "structure": {"cell": {"a": 5.993, "b": 7.57, "c": 8.37, "alpha": 63.25, "beta": 90.76, "gamma": 79.62}, "sites": [["Zr", "1a", 0, 0, 0], ["Zr", "2i", 0.0398, 0.5565, 0.6662], ["Zr", "2i", 0.2008, 0.9863, 0.6399], ["Zr", "2i", 0.2389, 0.5986, 0.9955], ["Zr", "2i", 0.2582, 0.1393, 0.2256], ["Zr", "2i", 0.437, 0.2075, 0.8511], ["Zr", "2i", 0.4728, 0.3483, 0.4209], ["Ru", "2i", 0.186, 0.751, 0.3329]], "relaxed_in": "r²SCAN", "starting_structure": "a calculated one from the Alexandria database"}, "values": {"sites": {"Ru": {"isomer_shift_mm_per_s": 0.27, "quadrupole_coupling_mm_per_s": -0.77, "Vzz_1e21_V_per_m2": -9.99, "asymmetry": 0.39, "Vzz_axis": "at 88° to its shortest bond (to Zr)"}}}, "ground_state": {"method": "r²SCAN", "program": "dft", "energy_above_hull_meV_per_atom": 91, "magnetic_order": "none"}, "notes_on_the_results": {"notes": ["By Löwdin's projections, Ru's d orbitals hold 7.46 electrons, and dxy + dx²−y² − (dxz + dyz)/2 − dz² is +0.02, with z along the axis of Vzz. These counts move charge from anions to cations, so they compare only between sites with like neighbours, and to about 0.03 electron. A positive imbalance makes Vzz more positive, but uneven p orbitals, which aren't counted, often outweigh it."]}, "run_times": {"this_property": ["r²SCAN single point with electric field gradients, 2 runs (15 atoms): 37 s (294 k-points) and 1.9 min (648 k-points) on 16 vCPUs (Intel Xeon).", "r²SCAN single point (15 atoms, 294 k-points): 51 s on 16 vCPUs (Intel Xeon).", "Together these used 55 vCPU-minutes."]}}